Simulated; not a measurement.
{"film": "amorphous In–Ga–Zn oxide (In:Ga:Zn = 2:1:1)", "defect": "one H in an oxygen vacancy", "method": "Plane-wave PAW DFT in VASP 6.6.1, with the potentials In_d, Ga_d_GW, Zn, O and H, at 450 eV, in a periodic amorphous cell of about 72 metal atoms, made self-consistent at the one k-point (¼, ¼, ¼). Each run begins with a rough one in PBEsol, which in a charged cell gives a BRMIX warning, as it starts from neutral atoms. Every run is a single point at a structure that r²SCAN relaxed in our DFT code, in a cell that a learned potential had quenched. A defect's structure is a minimum from a search about one site. It needn't be the lowest there, nor its charge the stable one. The cell has one defect for about 100 O, and a uniform background cancels any charge. Its O are matched to the perfect film's by the least movement, which also names any vacant site, and a distance from the defect is from the nearest of that site and its H. r²SCAN and LAK are meta-GGAs, and HSE06 is a screened hybrid. A quadrupole coupling, as NMR sees it, is C_Q = eQV_zz/h, where V_zz is the largest principal value in size of the electric field gradient at the nucleus, with the atoms at rest and no spin. η is that tensor's asymmetry, from 0 to 1, and near 1 the sign of C_Q means little. Q is 2.85783 for ²H, −25.58 for ¹⁷O, 772 for ¹¹⁵In, 107 for ⁷¹Ga and 122 for ⁶⁷Zn, in mb (Pyykkö, Mol. Phys. 116, 1328, 2018), the last good to 8%. The cores are frozen, so their polarisation is left out. The atoms described are any H, any hydroxyl's O, the nearest metal to any H on metal and, where electrons are trapped, the nearby metal or pair of metals whose spheres gain most s electrons in r²SCAN. Beside an H, those must also match the metals that hold the electrons in our DFT code. If that leaves no O or no metal, the most changed one is added, which is that within 4 Å whose 1s level the defect moves most, up or down. In, Ga and Zn count as bonded to O within 2.65, 2.35 and 2.5 Å, and to H within 2.45, 2.2 and 2.25, and H to O within 1.3.", "film's_making": "The film is modelled by 8 cubic, periodic and stoichiometric cells of 171 atoms, with no surface and no hydrogen of their own. A learned potential cooled each from a melt, at 10 K/ps from 1,900 to 700 K, at no pressure. r²SCAN relaxed the cells to zero pressure, though a cube keeps a shear stress of about 1 GPa, and aged them: it put a vacancy (neutral, and +2) or a proton at each O, or a hydride beside each metal atom, relaxed, undid that and relaxed again, and kept any form that was over 0.04 eV lower with no O–O or metal–metal bond. A wider search can still find lower ones. A sputtered or ALD film isn't made so, and its structure may differ.", "known_errors": "Against PySCF's r²SCAN with all electrons in 11 small molecules, the gradients at In, Ga and Zn were on average 10 to 12% too small with the usual potentials, and 2 to 4% with semicore ones, which free the next s and p shells. With either they were about 4% too small at O, and 3% too large at H. In four cells of amorphous InGaZnO₄, semicore potentials raised In's by 10%, Ga's by 9% and Zn's by 4%. No value here is corrected for that. In five defects' cells with the usual potentials, a cutoff of 600 eV or four k-points moved an element's in r²SCAN by under 1% on average. No larger cell was tried, and no second code has repeated a film.", "lab_check": "Against seven measured couplings of Zn, Ga and O in crystalline oxides and hydroxides, r²SCAN's median miss was 20%, which misses our bar of 15%, LAK's 20% and HSE06's 18%. r²SCAN's were 20 to 26% too small at three Ga, 43% at the one Zn, and up to 17% too large at three O. With semicore potentials, which we tried afterwards, its median miss was 18%. We found none at In or H, or in a film.", "series": "Quadrupole couplings: single H atoms in oxygen vacancies in amorphous In–Ga–Zn oxide (In:Ga:Zn = 2:1:1)", "cell": {"name": "cell 2, site 152, from a later search", "atoms_with_no_defect": "In36 Ga18 Zn18 O99", "side_Å": 13.01, "film's_density_g/cm³": 6.1}, "charge": "−1", "hydrogen_is": "H on metal", "metals_about_the_vacant_site_in_the_perfect_film": "InGa2", "atoms_within_4_Å_of_the_defect_or_described_below,_by_their_numbers_in_this_cell,_xyz_in_Å": "the vacant site: 2.05 0.27 0.96; H 170: 0.00 0.00 0.00; Ga 43: 0.82 -1.30 0.15; Ga 49: 2.57 1.57 -0.02; In 16: 1.41 1.16 2.31; O 124: -0.70 1.31 2.04; O 89: -0.27 -2.42 -0.88; O 158: 4.37 1.38 0.47; O 114: 2.46 -1.75 -0.76; O 131: 1.22 -2.26 1.76; In 28: -1.80 2.08 0.44; O 140: 2.18 1.26 -1.79; O 128: 1.80 3.22 0.44; Ga 40: -2.00 -1.91 -1.26; Zn 69: 1.99 -1.61 3.55; In 30: 5.17 -0.19 1.65; Zn 61: -2.00 -0.09 2.61; O 134: 1.25 0.08 4.16; O 79: 2.59 2.63 3.35; O 167: -3.11 -1.39 0.05; O 121: -3.10 1.18 -0.93; O 74: -0.84 3.17 -1.24; O 145: 4.42 0.35 3.56; O 153: 4.54 -2.18 1.57; In 3: 3.11 -0.48 -2.44; O 88: -2.14 -1.04 -2.89; In 25: 2.86 -3.44 0.74; O 80: -1.93 -1.97 2.69; O 105: -0.30 1.37 -3.74", "about_this_form": ["A wider search in r²SCAN has since found a lower form at this site and charge.", "In r²SCAN this form's highest filled level lies over the conduction edge or within 0.3 eV of it, so in a larger cell the band may take its electrons.", "Its H is bonded as at charge +1, and metals nearby trap the two further electrons. Except in Ga-rich films with no In, such forms nearly always lie over their site's form at +1 in HSE06, even with the Fermi level at the conduction edge."], "nuclei": [{"nucleus": "²H of atom 170", "is": "an H on metal", "neighbours_(and_how_many_O_each_metal_has)": "Ga at 1.55 Å (3 O); nearest O at 2.52 and 2.59 Å", "C_Q_MHz": {"r²SCAN": 0.081, "LAK": 0.085, "HSE06": 0.082}, "η": {"r²SCAN": 0.06, "LAK": 0.06, "HSE06": 0.06}}, {"nucleus": "¹⁷O of atom 128", "is": "the most changed O within 4 Å", "neighbours_(and_how_many_O_each_metal_has)": "Ga at 1.88 Å (3 O), In at 2.10 Å (5 O), In at 2.15 Å (5 O)", "from_the_defect_Å": 3.01, "in_the_perfect_film": "Ga at 1.87 Å (4 O), In at 2.14 Å (5 O), In at 2.22 Å (5 O), In at 2.53 Å (6 O)", "moved_from_there_Å": 0.24, "in_the_perfect_film_in_r²SCAN": {"C_Q_MHz": 2.51, "η": 0.84}, "C_Q_MHz": {"r²SCAN": 4.39, "LAK": 4.07, "HSE06": 4.68}, "η": {"r²SCAN": 0.46, "LAK": 0.46, "HSE06": 0.42}}, {"nucleus": "⁷¹Ga of atom 43", "is": "the nearest metal to an H on metal", "neighbours": "O at 1.87, 1.91 and 1.92 Å; H at 1.55 Å; nearest metal In at 3.01 Å", "from_the_defect_Å": 1.55, "in_the_perfect_film": "O at 1.80, 1.83, 1.90 and 1.97 Å; nearest metal In at 2.94 Å", "moved_from_there_Å": 0.38, "in_the_perfect_film_in_r²SCAN": {"C_Q_MHz": -27.4, "η": 0.63}, "C_Q_MHz": {"r²SCAN": -27.7, "LAK": -27.7, "HSE06": -28.6}, "η": {"r²SCAN": 0.53, "LAK": 0.53, "HSE06": 0.52}}, {"nucleus": "¹¹⁵In of atom 16", "is": "a metal with a share of the trapped electrons", "neighbours": "O at 2.13, 2.15 and 2.16 Å; nearest metal Ga at 2.64 Å", "from_the_defect_Å": 1.73, "in_the_perfect_film": "O at 2.09, 2.10, 2.12, 2.15, 2.25 and 2.53 Å; nearest metal Ga at 3.08 Å", "moved_from_there_Å": 0.46, "s_electrons_gained_in_r²SCAN": 0.18, "in_the_perfect_film_in_r²SCAN": {"C_Q_MHz": -225, "η": 0.43}, "C_Q_MHz": {"r²SCAN": 287, "LAK": 293, "HSE06": 304}, "η": {"r²SCAN": 0.77, "LAK": 0.85, "HSE06": 0.81}}, {"nucleus": "⁷¹Ga of atom 49", "is": "a metal with a share of the trapped electrons", "neighbours": "O at 1.84, 1.87 and 1.88 Å; nearest metal In at 2.64 Å", "from_the_defect_Å": 1.71, "in_the_perfect_film": "O at 1.81, 1.84, 1.87 and 1.88 Å; nearest metal In at 3.08 Å", "moved_from_there_Å": 0.21, "s_electrons_gained_in_r²SCAN": 0.06, "in_the_perfect_film_in_r²SCAN": {"C_Q_MHz": 14.7, "η": 1.0}, "C_Q_MHz": {"r²SCAN": 17.9, "LAK": 17.0, "HSE06": 18.3}, "η": {"r²SCAN": 0.5, "LAK": 0.57, "HSE06": 0.51}}], "other_atoms_within_4_Å": {"columns": "the atom (and its neighbours), its distance from the defect in Å, C_Q in MHz in the perfect film in r²SCAN, the same here in r²SCAN, LAK and HSE06, and η here in r²SCAN", "rows": ["O 124 (In3Zn, was In2Zn) 2.52 3.82 -3.61 -3.42 -3.86 0.97", "O 89 (In2Ga2, was InGa2) 2.59 -5.42 2.87 2.66 3.04 0.96", "O 158 (In2Ga) 2.62 5.12 5.36 5.02 5.59 0.60", "O 114 (In3Ga) 2.69 -3.71 3.44 3.27 3.51 0.77", "O 131 (In2GaZn) 2.78 -2.06 -2.38 -2.28 -2.45 0.32", "In 28 (5 O) 2.79 180 248 244 264 0.82", "O 140 (InGaZn) 2.93 5.86 5.96 5.53 6.22 0.51", "Ga 40 (4 O) 3.04 21.2 21.9 22.1 22.8 0.62", "Zn 69 (4 O) 3.19 -26.2 -26.0 -26.3 -27.0 0.97", "In 30 (5 O) 3.23 231 192 189 200 0.71", "Zn 61 (4 O) 3.29 -19.0 -22.7 -23.0 -24.0 0.44", "O 134 (In3Zn) 3.30 2.23 -2.97 -2.78 -3.13 0.48", "O 79 (In2GaZn) 3.39 -2.35 -1.89 -1.85 -1.94 0.57", "O 167 (In2Ga) 3.41 4.74 4.65 -4.31 4.92 0.96", "O 121 (In2Ga, was In3Ga) 3.45 4.49 4.31 4.12 4.45 0.93", "O 74 (In2Ga) 3.51 5.34 5.25 4.87 5.53 0.34", "O 145 (InGa2) 3.51 5.09 4.78 4.52 4.96 0.25", "O 153 (In4) 3.55 -2.46 -2.54 -2.36 -2.67 0.10", "In 3 (5 O) 3.65 -290 -342 -337 -363 0.89", "O 88 (In2Ga) 3.74 4.44 5.16 4.79 5.40 0.68", "In 25 (6 O) 3.80 -103 -104 -101 -110 0.36", "O 80 (In2Zn) 3.85 4.39 4.61 4.17 4.89 0.36", "O 105 (InGaZn) 3.99 4.99 5.01 4.60 5.27 0.73"]}, "run_times": ["r²SCAN ground state, with core levels and field gradients, in VASP, 2 runs (171 atoms): 487 to 550 s each on 16 vCPUs (AMD EPYC, Intel Xeon).", "LAK ground state, with core levels and field gradients, in VASP (171 atoms): 668 s on 16 vCPUs (Intel Xeon).", "HSE06 ground state, with core levels and field gradients, in VASP (171 atoms): 3,219 s on 16 vCPUs (AMD EPYC)."]}